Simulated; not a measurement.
{"formula": "CaAc2CoO6", "space_group": "P2_1/c", "property": "relaxed structure and formation energy", "method": {"name": "r²SCAN+U (U = 2.3 eV on Co)", "program": "dft", "known_error": "On oxides and halides with a U in our tests, it missed measured formation enthalpies by 0.03 eV per atom and volumes by 1% on average."}, "notes": ["A learned potential took the relaxation's first steps, and DFT finished it. No distortion of lower symmetry was looked for, except any that an order of spins or orbitals brings, so the crystal may be unstable against one.", "The values with spin–orbit coupling rest on a further run, with no atom moved and the spins started along c. All the others leave it out.", "The hull is built from a list of measured and predicted phases of these elements, in the same method. Most of those were relaxed by a learned potential and then loosely by DFT, which in a few left the potential's cell as it was.", "The energies of the metals with a U, and of O₂, F₂ and Cl₂, each have a shift that is fitted to measured formation enthalpies.", "A label such as O1 counts that element's sites, in the structure's order.", "The formation energy is relative to fcc Ca, Co's fitted energy, fcc Ac and O₂'s fitted energy.", "Our list of phases has no other structure of this formula, so none was compared.", "Actinium has no stable isotope, so this crystal is radioactive.", "Its gap is called direct or indirect in the zone of the magnetic cell, which is twice as large as the crystal's primitive cell and folds its bands.", "In our tests on oxides, the gap in r²SCAN with a U missed measured ones by 0.5 eV on average, and was about as often too wide as too narrow.", "r²SCAN+U can choose the wrong magnetic order, or give one to a crystal that really has none."], "caution": "Some of these results are doubtful; see the notes after them.", "values": {"formation_energy_eV_per_atom": -2.87, "energy_above_hull_meV_per_atom": 18, "band_gap_eV": 2.04, "gap_is_direct": true, "least_direct_gap_eV": 2.04, "density_g_per_cm3": 8.09, "volume_Å3_per_atom": 13.33, "magnetic_order": "antiferromagnetic", "kind_of_order_is_decided_in_this_method": false, "net_moment_μB_per_formula_unit": 0.0, "formation_energy_with_spin_orbit_eV_per_atom": -2.866, "band_gap_with_spin_orbit_eV": 2.0, "dimensions_of_bonding": 3, "is_polar": false, "nearest_neighbours_Å": {"Co–O": 1.88, "Ca–O": 2.23, "Ac–O": 2.54}, "neighbours": {"Ca": "6 O at 2.23 Å [CaO₆ octahedron, angles 87 to 93°]", "Co": "6 O (2 at 1.88 and 4 at 1.89 Å) [CoO₆ octahedron]", "Ac": "9 O at 2.54 to 3.05 Å [3 more O at 3.24 to 3.32 Å]", "O1": "1 Co at 1.89 Å, 1 Ca at 2.23 Å and 3 Ac (1 at 2.54, 1 at 2.73 and 1 at 3.05 Å)", "O2": "1 Co at 1.88 Å, 1 Ca at 2.23 Å and 3 Ac (1 at 2.59, 1 at 2.71 and 1 at 2.99 Å)", "O3": "1 Co at 1.89 Å, 1 Ca at 2.23 Å and 3 Ac (1 at 2.57, 1 at 2.74 and 1 at 2.89 Å)"}, "shortest_distances_of_other_pairs_Å": {"Co–Ac": 3.4, "Ca–Ac": 3.41}, "lowest_mixture_of_other_formulas": [{"formula": "AcCoO3", "space_group": "C2/c", "share_of_atoms": 0.5, "formation_energy_eV_per_atom": -2.548, "structure_is_by_analogy": true}, {"formula": "Ac2O2(O2)", "space_group": "C2/m", "share_of_atoms": 0.3, "formation_energy_eV_per_atom": -3.186, "structure_is_by_analogy": true}, {"formula": "CaO", "space_group": "Fm-3m", "share_of_atoms": 0.2, "formation_energy_eV_per_atom": -3.293, "structure_is_from": "the Materials Project"}], "energy_above_that_mixture_meV_per_atom": 18}, "structure": {"cell": {"a": 5.777, "b": 5.703, "c": 9.876, "beta": 125}, "sites": [["Ca", "2a", 0, 0, 0], ["Co", "2d", 0.5, 0, 0.5], ["Ac", "4e", 0.2569, 0.02, 0.7518], ["O", "4e", 0.204, 0.0086, 0.272], ["O", "4e", 0.2887, 0.7093, 0.0365], ["O", "4e", 0.3321, 0.2459, 0.037]], "relaxed_in": "r²SCAN+U (U = 2.3 eV on Co)", "before_relaxation": {"source": "a calculated one from the Alexandria database", "space_group": "P2_1/c", "cell": {"a": 5.789, "b": 5.778, "c": 9.961, "beta": 124.77}, "sites": [["Ca", "2a", 0, 0, 0], ["Co", "2d", 0.5, 0, 0.5], ["Ac", "4e", 0.2595, 0.0323, 0.7515], ["O", "4e", 0.1982, 0.0171, 0.2718], ["O", "4e", 0.2814, 0.6989, 0.0393], ["O", "4e", 0.3466, 0.2379, 0.0417]]}}, "notes_on_the_results": {"notes": ["The lowest orders that were compared lie within 1 meV per magnetic atom of each other, so in this method the crystal would order only below about 10 K, if at all, unless other pairs of spins couple more strongly.", "Through its 6 O, Ca shares faces with 2 Ac, edges with 6 Ac, and corners with 6 Co. Through its 6 O, Co shares faces with 2 Ac, edges with 6 Ac, and corners with 6 Ca. Through its 9 O, Ac shares faces with 1 Ca and 1 Co, edges with 3 Ca, 3 Co and 6 Ac, and corners with 6 Ac.", "The magnetic order is undecided, since the lowest states are too close to rank with confidence.", "Occupations of the d shells' natural orbitals, out of 1 for each spin, with U = 2.3 eV on Co: Co, majority 1.00 × 2, 0.99, 0.54 × 2 and minority 1.00, 0.99, 0.42, 0.41, 0.17.", "The electrons with a U may settle in several states, and this is the lowest that a search found in this cell."]}, "run_times": {"relaxation_and_ground_state": ["The learned potential PET-OMat, first guess at the structure, which DFT may not use (20 atoms): 9 s on 4 vCPUs (AMD EPYC).", "r²SCAN+U single point, 11 runs (20 atoms): from 33 s (36 k-points, spin-polarised) to 2.1 min (32 k-points, spin-polarised, light settings) on 4 vCPUs, summing to 17 min.", "r²SCAN+U single point, 20 runs (spin-polarised): from 20 s (20 atoms, 36 k-points, light settings) to 4.8 min (40 atoms, 80 k-points) on 16 vCPUs (Intel Xeon), summing to 25 min.", "r²SCAN+U search for the lowest filling of the orbitals, 2 runs (spin-polarised, light settings): 2.4 min (40 atoms, 9 k-points) and 22 min (20 atoms, 12 k-points) on 4 vCPUs (Intel Xeon).", "r²SCAN+U relaxation, 3 runs (spin-polarised): from 3.0 min (20 atoms, 36 k-points, 8 steps) to 11 min (40 atoms, 32 k-points, 10 steps) on 16 vCPUs (Intel Xeon), summing to 21 min.", "r²SCAN+U single point with band energies, 4 runs (40 atoms, spin-polarised): from 2.0 min (12 k-points, bands at 12 k-points) to 7.3 min (80 k-points, bands at 42 k-points) on 16 vCPUs (Intel Xeon), summing to 17 min.", "r²SCAN+U+SOC single point with band energies (40 atoms, 12 k-points, bands at 12 k-points): 14 min on 16 vCPUs (Intel Xeon).", "Together these used 23 vCPU-hours."]}}